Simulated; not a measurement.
{"formula": "Na4MgGe2Se6", "space_group": "C2", "property": "surface energy and band edges", "of": {"face": "(0 2 1)", "terminations": ["half a plane of Na, with Se at 0.77 Å beneath it as cut", "half a plane of Na, with Se at 0.30 Å and Na at 0.71 Å beneath it as cut"]}, "method": {"name": "r²SCAN on a slab", "program": "dft"}, "notes": ["The cut leaves half of one plane on each side, and a face that ends in a whole plane can have very different values.", "The cut breaks 12.8 Na–Se (2.94 to 3.14 Å), 1.4 Ge–Se (2.38 Å) and 1.4 Mg–Se (2.77 Å) bonds per nm², for the two new faces together.", "The slab's two sides differ, so its energy and stress are their means, and any pair of numbers is in the order of the terminations.", "The slab is bare and stoichiometric. A learned potential (PET-OMat) chose its cut.", "The remaining notes are on the crystal's structure and ground state.", "The gap in r²SCAN is typically 20 to 30% too narrow, by our tests."], "caution": "Some of these results are doubtful; see the notes after them.", "structure": {"cell": {"a": 7.74, "b": 11.987, "c": 7.103, "beta": 106.85}, "sites": [["Na", "2a", 0, 0, 0], ["Na", "2a", 0, 0.3093, 0], ["Na", "2a", 0, 0.6753, 0], ["Na", "2b", 0, 0.8465, 0.5], ["Mg", "2b", 0, 0.485, 0.5], ["Ge", "4c", 0.1627, 0.1617, 0.5562], ["Se", "4c", 0.2255, 0.504, 0.2507], ["Se", "4c", 0.2292, 0.6507, 0.7207], ["Se", "4c", 0.2326, 0.3313, 0.7354]], "relaxed_in": "r²SCAN", "starting_structure": "a calculated one from the Materials Project", "slab": {"atoms": 130, "thickness_A": 22.5, "surface_cell": {"a": 9.24, "b": 15.48, "gamma": 101.3}}}, "values": {"mean_surface_energy_J_per_m2": null, "ionisation_energy_eV": null, "electron_affinity_eV": null}, "ground_state": {"method": "r²SCAN", "program": "dft", "energy_above_hull_meV_per_atom": 0, "magnetic_order": "none"}, "notes_on_the_results": {"notes": ["As cut, the slab has an electric field inside, from a polar cut or from charge that passes between its sides, and it wasn't relaxed. Another termination of this face needn't have one. Such a field tilts a slab's levels, and makes its energy depend on its thickness. So its figures are unreliable, and none is given as a value."], "on_the_method": {"known_error": "None applies, since it gives no value."}}, "run_times": {"this_property": ["The learned potential PET-OMat, first guess at the structure, which DFT may not use (13 atoms): 10 s on 4 vCPUs (AMD EPYC).", "The learned potential PET-OMat, screening and relaxations of candidate slabs, 5 runs (at most 128 atoms): from 85 s (1 face) to 6.7 min (15 faces) on 16 vCPUs (AMD EPYC), summing to 14 min.", "r²SCAN single point, 18 runs: from 19 s (26 atoms, 36 k-points) to 11 min (130 atoms, 24 k-points, cell with vacuum) on 16 vCPUs (AMD EPYC), summing to 36 min.", "r²SCAN single point, 6 runs: from 18 s (13 atoms, 36 k-points) to 42 s (26 atoms, 24 k-points) on 4 vCPUs (AMD EPYC), summing to 2.9 min.", "r²SCAN relaxation in a fixed cell, 2 runs (6 k-points, cell with vacuum, 5 steps): 62 s (52 atoms) and 1.7 min (78 atoms) on 16 vCPUs.", "r²SCAN single point with band energies (78 atoms, 6 k-points, bands at 14 k-points, cell with vacuum): 2.6 min on 16 vCPUs (AMD EPYC).", "r²SCAN single point with band energies, 2 runs (13 atoms, bands at 1 k-point): 13 s (3×3×3 k-mesh) and 20 s (30 k-points) on 4 vCPUs.", "HSE06 single point with band energies (13 atoms, 30 k-points, bands at 5 k-points): 56 s on 16 vCPUs (AMD EPYC).", "HSE06 single point (52 atoms, 4 k-points, cell with vacuum): 2.4 min on 16 vCPUs (AMD EPYC).", "Together these used 16 vCPU-hours.", "These runs were for 7 cuts of its faces together."]}}